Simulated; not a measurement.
{"step": "H2* + O* → OH* + H*", "covered_by": "O*, 12 in the cell, or 11.8 a nm²", "face": "Ru(0001)", "about": "Part of a network of reactions for the thermal atomic layer deposition of Ru on itself. The slab was cut from the crystal at rev-vdW-DF2's lattice (a = 2.711, c = 4.276 Å), and is 6.4 Å thick, with its lowest 50% of atoms held. In rev-vdW-DF2's tests of this slab with Cl, CO and an adatom, a finer k-mesh than the energies' moved an energy of adsorption by up to 0.01 eV (0.5%), a wider cell (where the site was the same) by 0.01 eV (0.6%), and more held layers by 0.07 eV (3.3%), where the percentages are of those energies' mean size.", "method": "Plane-wave PAW DFT in our DFT code. rev-vdW-DF2 made the structures and vibrations, from starts that learned potentials proposed, and r²SCAN+rVV10, optB88-vdW and RPBE are single points on those structures. optB88-vdW is close kin to rev-vdW-DF2, so their agreement shows little. RPBE has no dispersion, so it binds large fragments too weakly, to the slab and to each other. A star marks what is adsorbed. Energies are electronic, with no zero-point energy unless they say so. PET-MAD ran with D3 dispersion. The slab is Ru64, with its lowest 32 atoms held, in a cell of 1.02 nm² by 25 Å, with a dipole correction. Its k-mesh is 2×2 shifted for structures and 3×3 shifted for energies, which are extrapolated from a Gaussian smearing of 0.2 eV. Each energy had a search for lower electronic states. rev-vdW-DF2's also tested for a magnet, and the other methods have spin only where it found one. In a bond or a structure the slab's atoms are marked (s) and the layer's (l), and z is from the slab's highest atom under the layer alone. Atoms count as bonded within 1.22 times the sum of their covalent radii plus 0.1 Å, and hollows of different stacking aren't told apart. Wavenumbers are with the slab held still, so by the reduced mass the stretch of a bond to one of its atoms is too low, by up to about half where that atom is much the lighter. The layer is held still too, so the stretch of a heavy atom's bond to one of its light atoms can be several times too low. The layer's copies are spectators, and whatever the equation names is added to them. Every structure has that same count, which stay whole on the slab but are arranged anew, and its energy is taken against the layer alone, as its own search arranged it, which needn't be the lowest way. What is added can squeeze the spectators into the rest of a small cell, which can cost more than on a wide face at this coverage. Only a metal atom that is added, bare or in a complex, may bond to spectators, and not if one of its ligands is their like. Any other bond to one counts as another species, and so as another step. Whether such a layer would form, or last at a process's temperature, isn't tested here. Each reactant and product is at its lowest found, in a cell of its own with the whole layer. But H2* was sought by landing the free molecule, so a lower form may lie behind a barrier. A path may pass through such a form, and the values still count from the given one.", "the_layer_alone_in_rev-vdW-DF2": {"copies_by_their_bonds": {"O to 3 Ru": 12}}, "search": "The learned potential PET-MAD began 18 scans and 40 guesses with the bonds half made, tried tops in 112 further arrangements of the spectators, and refined the lowest. DFT tried 3 of its lowest paths, and a lower one may exist. Moves between sites, of the spectators too, are taken to be faster than the step.", "known_errors": ["Against 15 barriers of small molecules on Ru, Rh, Ir and NiAl, derived from measurements (three are those of functionals that match molecular beams, one of them RPBE), the mean absolute error was 0.41 eV (46% of the mean size) in rev-vdW-DF2, 0.50 (55%) in r²SCAN+rVV10, 0.35 (39%) in optB88-vdW and 0.16 (18%) in RPBE. On average rev-vdW-DF2 put the 7 from the gas 0.56 eV (77%) too low, the 5 splittings on the surface 0.29 eV (31%) too low and the 3 recombinations 0.28 eV (22%) too high. In rev-vdW-DF2, 29 differences between them of over 0.2 eV (0.87 on average) were 58% off, and 86% had the right sign. So rev-vdW-DF2 missed our pass mark (0.2 eV and 25%, with differences under 50% off and 85% right in sign). RPBE met it. Trends between faces are barely tested. No measured case had a halogen, a precursor or a large ligand, or was on Mo or a silicide.", "That check is of clean faces. Among spectators only two values were checked, water's binding among O on Ru and CO's barrier to burning among O on Rh (with 0.44 of a layer, against the measured 0.5), and the mean absolute error was 0.18 eV (20% of the mean size) in rev-vdW-DF2, 0.33 (37%) in r²SCAN+rVV10, 0.18 (21%) in optB88-vdW and 0.27 (30%) in RPBE. These are too few for a pass.", "A lower arrangement may exist. A fragment that is no step's reactant has seldom had such a start.", "Of 161 random states and tops on covered faces, a search twice as long from another seed found one lower by over 0.1 eV for 29 (18%), by 1.12 eV at most, and only a higher one for 25. It found one for 1 of the 2 that had none.", "In 14 random cases with no spin in the narrower cells, VASP's r²SCAN+rVV10 gave the saddles' heights over their two ends within 0.008 eV of this program's on average (1.0% of their mean size), and 0.04 eV at worst."], "outcome": "The top is a saddle that was converged on DFT's forces, with a negative curvature along its mode. DFT relaxations from its two sides gave the structures before and after it. Those could stop at 0.05 eV/Å, so either may be a shelf and no true minimum.", "top_above_the_reactants_eV": {"covered": {"rev-vdW-DF2": 0.87, "r²SCAN+rVV10": 0.74, "optB88-vdW": 0.97, "RPBE": 1.15, "range": "0.41 eV, 44% of their mean size (0.23 eV without RPBE)"}, "clean": {"rev-vdW-DF2": 1.13, "r²SCAN+rVV10": 1.28, "optB88-vdW": 1.12, "RPBE": 1.08}}, "top_above_the_products_eV": {"covered": {"rev-vdW-DF2": 1.48, "r²SCAN+rVV10": 1.49, "optB88-vdW": 1.5, "RPBE": 1.68, "range": "0.20 eV, 13% of their mean size (0.02 eV without RPBE)"}, "clean": {"rev-vdW-DF2": 1.12, "r²SCAN+rVV10": 1.24, "optB88-vdW": 1.09, "RPBE": 1.07}}, "reaction_energy_eV": {"covered": {"rev-vdW-DF2": -0.6, "r²SCAN+rVV10": -0.75, "optB88-vdW": -0.53, "RPBE": -0.53, "range": "0.22 eV, 37% of their mean size (0.22 eV without RPBE)", "signs": "agree"}, "clean": {"rev-vdW-DF2": 0.02, "r²SCAN+rVV10": 0.04, "optB88-vdW": 0.03, "RPBE": 0.01}}, "rise_of_the_top_from_the_clean_face_eV": {"rev-vdW-DF2": 1.39, "r²SCAN+rVV10": 1.31, "optB88-vdW": 1.41, "RPBE": 1.54, "range": "0.23 eV, 16% of their mean size (0.10 eV without RPBE)", "signs": "agree"}, "rates": {"about": "By transition-state theory, at kT/h over the highest in free energy of the top and the two sides, with no tunnelling, diffusion or count of equivalent paths. Where two fragments meet, a constant is per site, and is to be multiplied by both coverages. The adsorbate's atoms vibrate harmonically on a rigid slab, with imaginary modes and those under 50 cm⁻¹ raised to that, which understates the entropy of what is loosely bound. They leave out the layer's own vibrations and the entropy of its arrangements.", "°C": [200, 300, 400], "forward": {"rev-vdW-DF2_zero_point_change_to_the_top_eV": 0.03, "rev-vdW-DF2_prefactor_over_the_top_at_300_°C_per_s": "1.0e+10", "log10_rate_constant_per_s": {"rev-vdW-DF2": [0.6, 2.1, 3.1], "r²SCAN+rVV10": [2.0, 3.3, 4.1], "optB88-vdW": [-0.4, 1.3, 2.4], "RPBE": [-2.4, -0.3, 1.1], "range": [4.4, 3.6, 3.0], "range_without_RPBE": [2.4, 2.0, 1.7]}}, "backward": {"rev-vdW-DF2_zero_point_change_to_the_top_eV": -0.13, "rev-vdW-DF2_prefactor_over_the_top_at_300_°C_per_s": "6.7e+12", "log10_rate_constant_per_s": {"rev-vdW-DF2": [-1.5, 1.0, 2.8], "r²SCAN+rVV10": [-1.7, 0.9, 2.7], "optB88-vdW": [-1.8, 0.8, 2.6], "RPBE": [-3.7, -0.7, 1.3], "range": [2.2, 1.7, 1.5], "range_without_RPBE": [0.3, 0.2, 0.2]}}}, "in_rev-vdW-DF2": {"apart": {"H2*": "it lies clear of the slab", "O*": "O to 3 Ru", "H*": "H to 3 Ru", "OH*": "O to 2 Ru"}, "along_the_path": {"before": {"eV_against_the_top_on_the_structures_mesh": -0.61, "parting_H1–H2_Å": 0.85, "forming_H1–O3_Å": 2.51, "bonded": "H to 1 Ru (×2); O to 3 Ru"}, "top": {"eV_against_the_top_on_the_structures_mesh": 0.0, "parting_H1–H2_Å": 0.97, "forming_H1–O3_Å": 1.35, "bonded": "H to 1 Ru; O to 3 Ru"}, "after": {"eV_against_the_top_on_the_structures_mesh": -1.14, "parting_H1–H2_Å": 4.36, "forming_H1–O3_Å": 0.98, "bonded": "H to 3 Ru; O to 3 Ru"}}, "at_the_top": {"bonds_to_the_slab_Å": {"H2–Ru(s)": [1.8], "O3–Ru(s)": [2.05, 2.05, 2.31]}, "own_bonds_Å": {"H1–H2": 0.97}, "bader_charge_e": -0.65, "bader_charges_e": {"H1": 0.34, "H2": -0.17, "O3": -0.83}, "work_function_eV": {"the_layer_alone": 6.48, "with_it": 6.39}, "wavenumbers_cm-1": "1247i 238 353 546 622 765 1023 1439 1594", "to_the_nearest_spectators_Å": ["H2–O(l) 2.27", "H2–O(l) 2.46", "O3–O(l) 2.91"], "structure_Å": "H1 0.00 0.00 1.76; H2 0.25 0.94 1.72; O3 -0.14 -1.31 1.45; Ru(s) -0.11 1.48 0.05; Ru(s) -0.16 -3.06 -0.05; Ru(s) -1.44 -0.88 -0.07; Ru(s) 1.10 -0.87 -0.11; O(l) -1.49 2.29 1.18; O(l) 2.42 -0.05 1.13; O(l) -2.77 -0.09 1.17"}}, "notes": ["H2* is bound differently on the clean face (H to 1 Ru (×2)), so the two faces' values are of unlike states."], "doubts": ["Some of these results are doubtful; see the notes after them."], "notes_on_the_results": {"doubts": ["H2* has an imaginary mode, of 99i cm⁻¹, so a lower structure may lie near.", "On PET-MAD 9 of 40 starts of H2* on the clean face broke up, so it may split as it lands. Its state is only the lowest that stayed whole."]}, "run_times": ["a search for a fragment's layers with the learned potential PET-MAD (82 atoms): 707 s on 16 vCPUs (AMD EPYC).", "anneals by molecular dynamics, and relaxations with a learned potential, and not DFT (76 atoms): 113 s on one shared H100.", "relaxations with a learned potential, and not DFT (76 atoms): 1 s on one shared H100.", "rev-vdW-DF2 relaxation of a slab in our DFT code, 4 runs (76 atoms): 34 to 38 s each on 16 vCPUs (AMD EPYC).", "rev-vdW-DF2 single point on a slab in our DFT code, with a search for lower electronic states, 4 runs (76 to 79 atoms): 18 to 252 s each on 16 vCPUs (AMD EPYC).", "a search for a fragment's poses with the learned potential PET-MAD (66 atoms): 158 s on 16 vCPUs (AMD EPYC).", "a search for a step's saddles with the learned potential PET-MAD, 2 runs (67 to 79 atoms): 926 to 1,267 s each on 16 vCPUs (AMD EPYC).", "a search for a fragment's poses among spectators with the learned potential PET-MAD (78 atoms): 148 s on 16 vCPUs (AMD EPYC).", "rev-vdW-DF2 search for a saddle and its ends in our DFT code, with the learned potential PET-MAD choosing the steps (79 atoms): 673 s on 16 vCPUs (AMD EPYC).", "r²SCAN+rVV10 single point on a slab in our DFT code, with a search for lower electronic states, 2 runs (76 to 79 atoms): 155 to 166 s each on 16 vCPUs (AMD EPYC).", "optB88-vdW single point on a slab in our DFT code, with a search for lower electronic states, 2 runs (76 to 79 atoms): 43 to 57 s each on 16 vCPUs (AMD EPYC).", "RPBE single point on a slab in our DFT code, with a search for lower electronic states, 2 runs (76 to 79 atoms): 37 s each on 16 vCPUs (AMD EPYC).", "rev-vdW-DF2 force constants of an adsorbate by finite differences in our DFT code (79 atoms): 231 s on 16 vCPUs (AMD EPYC)."]}